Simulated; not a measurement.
{"formula": "GdVO4", "space_group": "I4_1/amd", "property": "relaxed structure and ground state", "method": {"name": "r²SCAN", "program": "VASP 6.6.1", "in_general": "The crystal is relaxed with density functional theory in VASP, a plane-wave PAW code, using r²SCAN, a meta-GGA functional, with spin. DFT starts from a learned potential's guess (PET-MAD or PET-OMat) where that lies near the starting structure, and from the starting structure too where the guess goes far. A few collinear magnetic orders are tried wherever a moment survives, and the relaxation keeps the starting symmetry unless such an order lowers it. All this is at 0 K, for perfectly ordered crystals, without zero-point energy, spin–orbit coupling, a Hubbard U or long-range dispersion forces. VASP gives the energies, forces and stresses, and our own optimiser moves the atoms and the cell, with the stress corrected for the finite cutoff."}, "structure": {"origin_choice": 2, "cell": {"a": 7.214, "c": 6.34}, "sites": [["Gd", "4a", 0, 0.75, 0.125], ["V", "4b", 0, 0.25, 0.375], ["O", "16h", 0, 0.0676, 0.2032]], "relaxed_in": "r²SCAN", "starting_structure": "a measured one from the Crystallography Open Database", "before_relaxation": {"space_group": "I4_1/amd", "origin_choice": 2, "cell": {"a": 7.19, "c": 6.33}, "sites": [["Gd", "4a", 0, 0.75, 0.125], ["V", "4b", 0, 0.25, 0.375], ["O", "16h", 0, 0.06, 0.225]]}}, "values": {"volume_Å3_per_atom": 13.75, "density_g_per_cm3": 5.48, "formation_energy_eV_per_atom": -3.264, "cohesive_energy_eV_per_atom": 6.58, "band_gap_eV": 3.37, "least_direct_gap_eV": 3.37, "magnetic_order": "antiferromagnetic", "net_spin_moment_μB_per_formula_unit": 0.0, "largest_atomic_spin_moment_μB": 6.88}, "measured": ["Measured at an unlisted temperature: a = 7.190 Å and c = 6.330 Å (Milligan and Vernon, Journal of Physical Chemistry 56, 145, 1952; COD 1527824). The relaxed volume is 0.8% larger. In the measured cell, the relaxed fractional coordinates put every atom within 0.15 Å of its measured place."], "notes_on_the_results": {"notes": ["Relaxed GdVO₄: space group I4_1/amd, 12 atoms in the primitive cell, 13.75 Å³ per atom, 5.48 g/cm³", "Neighbours: Gd has 8 O (4 at 2.34 and 4 at 2.46 Å) [distorted GdO₈ triangular dodecahedron]. V has 4 O at 1.71 Å [VO₄ tetrahedron, angles 101 to 114°]. O has 1 V at 1.71 Å and 2 Gd at 2.34 and 2.46 Å. The shortest Gd–V distance is 3.17 Å, Gd–Gd 3.94 Å and V–V 3.94 Å.", "DFT ends in this structure both from the starting structure and from a learned potential's guess.", "Formation energy: −3.264 eV per atom, from ferromagnetic hcp Gd (space group P6_3/mmc), bcc V (space group Im-3m) and O₂ molecules.", "Magnetism: antiferromagnetic, with no net moment. Spins are opposed in all of the Gd–Gd pairs at 3.94 Å. The spins form alternating (110) layers, 2.6 Å apart. The moments within atomic spheres, whose radii are about 0.4 of each atom's shortest bond and so grow with it, are Gd ±6.88 μB.", "This is the lowest state found from six collinear starts. On the structure relaxed from parallel spins, rougher runs with fewer k-points give the states these energies in meV per Gd, by the share of Gd–Gd pairs that are opposed: this order (all at 3.94 Å, all at 5.97 Å and none at 6.01 Å), −1.2; 3/4 at 3.94 Å, 1/4 at 5.97 Å and half at 6.01 Å, −0.2; parallel, 0; 1/4 at 3.94 Å, 3/4 at 5.97 Å and half at 6.01 Å, +0.3. With the full k-points, and relaxed only where that promised a gain, this state lies 1.2 meV per Gd below parallel spins. Relaxing this order promised next to no gain, so its structure is the one to which the parallel start relaxed. The list leaves out further states, from +1.2 up.", "Band gap (r²SCAN): 3.37 eV, direct, at Γ."]}, "run_times": {"this_calculation": ["VASP, r²SCAN single point, 11 runs (spin-polarised): from 2.4 min (12 atoms, 3×3×3 k-mesh, light settings) to 20 min (24 atoms, 16 k-points, light settings) on 4 vCPUs (AMD EPYC), summing to 1.7 h.", "The learned potential PET-OMat, finite-difference Hessian to precondition DFT's relaxation, 2 runs (12 atoms): 11 to 12 s each on 4 vCPUs (AMD EPYC).", "VASP, r²SCAN relaxation, 2 runs (12 atoms, 3×3×3 k-mesh, spin-polarised): 9.7 min (2 steps) and 16 min (4 steps) on 4 vCPUs (AMD EPYC).", "VASP, r²SCAN single point with band energies (12 atoms, 5×5×5 k-mesh, bands at 79 k-points, spin-polarised): 6.4 min on 16 vCPUs (AMD EPYC).", "Together these used 10 vCPU-hours."]}}